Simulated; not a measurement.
{"formula": "Mg2Pb", "space_group": "Fm-3m", "property": "sound speeds, the Debye temperature, and rough estimates of the thermal conductivity", "method": {"name": "Christoffel's equation for sound, starting from the crystal as relaxed in BEEF-vdW", "program": "VASP 6.6.1", "run_in": "BEEF-vdW", "by_quantity": ["Debye temperature, longitudinal speed of sound, transverse speed of sound: BEEF-vdW, from the elastic constants"], "in_general": "The elastic constants, from strained cells in the ground state's own method, give the speeds and the Debye temperature. Cahill's model gives the conductivity of a glass, and Slack's formula a rough one for the crystal, with no scattering calculated and the anharmonicity guessed from Poisson's ratio. In our test on 51 measured crystals, with r²SCAN's elastic constants, Slack's was typically off by a factor of 2.6, either way. The ground state's own program gives the stresses. Our own scripts fit the elastic constants to them, and apply the published formulas."}, "values": {"longitudinal_sound_speed_of_a_polycrystal_in_km/s": 3.49, "shear_sound_speed_of_a_polycrystal_in_km/s": 2.07, "Debye_mean_of_the_sound_speeds_in_km/s": 2.28, "highest_sound_speed_in_any_direction_in_km/s": 3.68, "lowest_sound_speed_in_any_direction_in_km/s": 1.76, "acoustic_impedance_of_a_polycrystal_in_MRayl": 17.3, "Debye_temperature_from_the_elastic_constants_in_K": 222, "least_lattice_thermal_conductivity_at_300_K_by_Cahill's_model_in_W/(m_K)": 0.44, "lattice_thermal_conductivity_at_300_K_by_Slack's_formula_in_W/(m_K)": null}, "structure": {"cell": {"a": 6.992}, "sites": [["Mg", "8c", 0.25, 0.25, 0.25], ["Pb", "4a", 0, 0, 0]], "relaxed_in": "BEEF-vdW", "starting_structure": "a measured one from the Crystallography Open Database"}, "notes_on_the_results": {"notes": ["Sound, from the elastic constants by VASP's BEEF-vdW: in a polycrystal 3.49 km/s lengthwise and 2.07 in shear, from a bulk modulus of 32.0 GPa, a shear modulus of 21.3 GPa and a density of 4.97 g/cm³. Its acoustic impedance is 17.3 MRayl.", "The three waves' speeds in km/s are 3.25, 2.31 and 2.31 along a. Over all directions they range from 1.76 to 3.68.", "Debye temperature: 222 K, from a mean speed of 2.28 km/s, which is over the single crystal's directions and weights the slowest waves most.", "Cahill's model gives 0.44 W/(m K) at 300 K for the conductivity that its lattice would have as a glass, which is roughly the least that it could have.", "In BEEF-vdW it is a metal, whose electrons carry and scatter heat, so Slack's estimate is left out."]}, "run_times": {"this_calculation": ["The learned potential PET-OMat, finite-difference Hessian to precondition DFT's relaxation, 2 runs (3 atoms): 6 s each on 4 vCPUs (AMD EPYC).", "VASP, BEEF-vdW relaxation in a fixed cell for the elastic constants, 2 runs (3 atoms, 15×15×15 k-mesh, 4 steps): 9.0 to 9.2 min each on 16 vCPUs (AMD EPYC).", "Together these used 4.9 vCPU-hours."]}}